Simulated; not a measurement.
{"formula": "YGeCl5", "space_group": "C2/c", "property": "relaxed structure and formation energy", "method": {"name": "r²SCAN+rVV10", "program": "dft"}, "notes": ["The hull is built from a list of measured and predicted phases of these elements, in the same method. Most of those were relaxed by a learned potential and then loosely by DFT, which in a few left the potential's cell as it was.", "In our tests the cohesive energies of 22 transition metals missed by 0.4 eV per atom on average, and a compound carries its elements' errors in proportion.", "A label such as Cl1 counts that element's sites, in the structure's order.", "Our list of phases has no other structure of this formula, so none was compared.", "The gap of a halide in r²SCAN+rVV10 is typically 25 to 35% too narrow, by our tests."], "caution": "Some of these results are doubtful; see the notes after them.", "structure": {"cell": {"a": 9.871, "b": 8.63, "c": 10.16, "beta": 114.65}, "sites": [["Y", "4c", 0.25, 0.25, 0], ["Ge", "4e", 0, 0.1113, 0.25], ["Cl", "4e", 0, 0.7354, 0.25], ["Cl", "8f", 0.0934, 0.317, 0.1492], ["Cl", "8f", 0.2051, 0.0447, 0.5136]], "relaxed_in": "r²SCAN+rVV10", "before_relaxation": {"source": "a calculated one from the Alexandria database", "space_group": "C2/c", "cell": {"a": 10.242, "b": 9.644, "c": 10.25, "beta": 116.22}, "sites": [["Y", "4c", 0.25, 0.25, 0], ["Ge", "4e", 0, 0.0835, 0.25], ["Cl", "4e", 0, 0.7506, 0.25], ["Cl", "8f", 0.0986, 0.2687, 0.1555], ["Cl", "8f", 0.2326, 0.0208, 0.4992]]}}, "values": {"formation_energy_eV_per_atom": -1.857, "energy_above_hull_meV_per_atom": 101, "cohesive_energy_eV_per_atom": 4.0, "band_gap_eV": 3.41, "gap_is_direct": false, "least_direct_gap_eV": 3.55, "density_g_per_cm3": 2.86, "volume_Å3_per_atom": 28.09, "magnetic_order": "none", "dimensions_of_bonding": 3, "is_polar": false, "nearest_neighbours_Å": {"Ge–Cl": 2.42, "Y–Cl": 2.59}, "neighbours": {"Y": "6 Cl (2 at 2.59, 2 at 2.64 and 2 at 2.71 Å) [YCl₆ octahedron]", "Ge": "4 Cl (2 at 2.42 and 2 at 2.66 Å) [GeCl₄, with angles of 85, 90, 109 and 155°]", "Cl1": "2 Y at 2.71 Å (175° apart)", "Cl2": "1 Ge at 2.42 Å and 1 Y at 2.64 Å", "Cl3": "1 Y at 2.59 Å and 1 Ge at 2.66 Å"}, "lowest_mixture_of_other_formulas": [{"formula": "YCl3", "space_group": "Cmcm", "share_of_atoms": 0.571, "formation_energy_eV_per_atom": -2.705, "structure_is_from": "our own calculations"}, {"formula": "GeCl4", "space_group": "P2_1/c", "share_of_atoms": 0.357, "formation_energy_eV_per_atom": -1.155, "structure_is_from": "the Materials Project"}, {"formula": "Ge", "share_of_atoms": 0.071}], "energy_above_that_mixture_meV_per_atom": 101}, "notes_on_the_results": {"notes": ["DFT reaches this structure both by itself and after a learned potential has taken the relaxation's first steps. No distortion of lower symmetry was looked for, except any that an order of spins or orbitals brings, so the crystal may be unstable against one.", "The crystal's relaxation moved far from the starting structure.", "Through its 6 Cl, Y shares corners with 2 Y (Y–Cl–Y 175°) and 4 Ge. Through its 4 Cl, Ge shares corners with 4 Y.", "The formation energy is relative to hcp Y (ferromagnetic in r²SCAN+rVV10, unlike the real metal; the moments lower that metal by about 40 meV per Y atom), diamond Ge and Cl₂ molecules.", "The YCl₃ in the mixture lies 29 meV per atom below a measured form, which is in space group C2/m (COD 1528118).", "No moments survive from a start with parallel spins.", "The band gap is indirect, from Γ to a point near k = (0, 0.44, 0). The least direct gap lies at a point near k = (0, 0.33, 0). Here k is in the reciprocal axes of the conventional cell."], "on_the_method": {"known_error": "On compounds with a large volume per atom in our tests, it missed measured formation enthalpies by 0.06 eV per atom and volumes by 1.7% on average. Its competing phases and elements may have used any of our builds. Put on one zero, their energies agreed within 0.13 meV per atom in nine of ten, but about one magnetic run in fifty ended in another state."}}, "run_times": {"relaxation_and_ground_state": ["The learned potential PET-MAD, first guess at the structure, which DFT may not use (14 atoms): 9 s on 4 vCPUs (AMD EPYC).", "r²SCAN+rVV10 single point, 3 runs (14 atoms): from 7 s (30 k-points, spin-polarised) to 12 s (120 k-points) on 16 vCPUs (Intel Xeon), summing to 27 s.", "r²SCAN+rVV10 relaxation, 3 runs (14 atoms): from 6 s (18 k-points, 2 steps) to 8 s (16 k-points, 9 steps) on 16 vCPUs (Intel Xeon), summing to 22 s.", "r²SCAN+rVV10 single point with band energies, 2 runs (14 atoms, 30 k-points): 9 s (bands at 73 k-points) and 13 s (bands at 29 k-points) on 16 vCPUs (Intel Xeon).", "r²SCAN+rVV10 single point with band energies (14 atoms, 30 k-points, bands at 15 k-points): 16 s on 4 vCPUs (Intel Xeon).", "Together these used 21 vCPU-minutes."]}}